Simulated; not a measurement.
{"title": "Selective deposition: the packing of a layer of Si(nPr)Cl₃ [trichloro(propyl)silane] on bare TiN(100)", "series": [{"series": "Selective deposition: a layer of Si(nPr)Cl₃ [trichloro(propyl)silane] on each surface", "what_changes": "the surface"}, {"series": "Selective deposition: a layer of each inhibitor on bare TiN(100)", "what_changes": "the inhibitor"}], "layer": "a layer of SiC₃H₇Cl₂ and Cl from Si(nPr)Cl₃, held by Si–Ti and Cl–Ti bonds", "equation": "Si(nPr)Cl₃ → SiC₃H₇Cl₂* + Cl*", "notation": "A star marks what is bound to the surface. The bonds to the face that are named or listed are only those of each molecule's largest fragment.", "method": {"slab": "The slab was cut from the bulk crystal, with 4 atomic layers. The lowest 2 are held at the bulk's places. Its pattern was then repeated in a wider cell. For this record DFT relaxed all but the 80 held atoms of the slab's 160 (Ti₈₀N₈₀), in a periodic cell of 13.36 by 13.36 Å at 90° (1.78 nm²) that is 25 Å high.", "dft": "Plane-wave PAW DFT, with a cutoff of 510 eV (around which the plane waves fade out), a 2×2 mesh of k-points shifted from Γ by 0.5 and 0.5 of a step, Gaussian smearing of 0.2 eV and a dipole correction. Each gas is one molecule in a box, at the same cutoff. Structures were converged on r²SCAN+rVV10's own forces, nearly always to 0.04 eV/Å, and to 0.1 unless a doubt says otherwise, by our optimiser, in which a learned potential only chooses the next point. Each energy is then a single point with a search for lower electronic states, magnetic ones included. The values in optB88-vdW, rev-vdW-DF2 and RPBE are such single points on r²SCAN+rVV10's structures, and not those methods' own minima or saddles. RPBE has no dispersion term, so can put a state that dispersion binds, as it does a large adsorbed molecule, far too high.", "form": "Its form is the product of a first reaction on the clean face: a reaction in which its Si–Cl bond parts. Our rule on r²SCAN+rVV10's rates picked it as the likeliest to last, of the forms that were calculated.", "search": "Molecules were added one at a time, from 405 starts in all, which the potential PET-MAD (PET-MAD-S 1.6, learned from r²SCAN without spin), with D3(BJ) added, relaxed and ranked. The molecules could change their sites, and evenly spaced starts were tried too. The best were also annealed from 450 K with a second learned potential. At each listed coverage DFT took a few steps from the best few of each search, and relaxed the lowest. A lower packing may exist."}, "known_errors": ["This method's transition states missed our check against measurements: r²SCAN+rVV10 put 18 of 19, mostly of small molecules on silicon and metals, lower against the gas than experiments do, and was off by 0.38 eV on average (76% of their mean size, or 3.7 decades in a rate at 250 °C), and rev-vdW-DF2 by 0.30 eV (59%). A second check judged r²SCAN+rVV10's mean errors by pass marks that we fixed beforehand. Its measurements are mostly of small molecules, and its desorptions mostly of weakly bound ones, near 200 K. The 55 free-energy barriers to desorption from metals were 22% off, mostly too high, which passes, but is no better than guessing one value for all (rev-vdW-DF2 was 30% off, mostly too low, and misses). Without Au and Ag r²SCAN+rVV10's error is 32%, which would miss. The 31 on bare oxides and graphite were 18% off, which passes (rev-vdW-DF2 was 29% off, and misses). The 20 prefactors of desorption were 1.5 decades off, mostly too high, which only just passes, but is no better than guessing one value for all. The 16 free-energy barriers to a first reaction on metals were 26% off, mostly too low, which misses (rev-vdW-DF2 was 26% off, mostly too low, and misses). The 14 free-energy barriers to a layer's decomposition on metals were 51% off, mostly too high, which misses, and is no better than guessing one value for all (rev-vdW-DF2 was 50% off, and misses). The worst was four times too high, in a perfect layer that left its fragments no free site, and 3 more layers gave no value. The 10 chances that a precursor reacts at a collision were 4.2 decades off, too high in 8, which misses, and is no better than guessing one value for all (rev-vdW-DF2 was 4.0 decades off, too high in 8, and misses). About half of those references are our estimates from the dose that saturates a face, whereas the calculation is for its best site. The 12 chances that H₂ or CH₄ reacts at a collision with a metal were 1.6 decades off, too high in 12, which passes (rev-vdW-DF2 was 1.0 decades off, too high in 10, and passes). The 43 full layers' densities were 27% off, which misses. On metals the outcome was right for 42 of 43 molecules that react on heating, and 18 of 27 that leave whole, which misses. Another 5 of its slowest cases hadn't ended. No rate was checked for a precursor of Mo, Ru or Hf, on a native oxide, or for any precursor on a layer.", "Of 30 random early layers that were searched again, twice as hard and from another seed, 28 (nine on conductors) were compared in r²SCAN+rVV10, as the other two had since been given another form. The full layer's count changed in 10 (36%), by one molecule in seven and by two in three, so its density is rough. At the same coverage the mean energy of adding moved by 0.05 eV on average (4% of its mean size), either way. The first molecule's moved by over 0.1 eV in five, and by 0.69 eV (32%) at most.", "Every molecule takes one form, that of the first on the clean face, and counts only if it lies about as close to the face as that. Later reactions, such as further bonds to the face or cross-links, are left out, as are the barriers to adding each molecule. The cell holds a whole number of molecules, so the density comes in steps of 0.56 per nm². A real layer has disorder and gaps that so small a cell can't show.", "Energies are electronic ones, extrapolated to no smearing, with no zero-point, thermal or entropy terms and no spin–orbit coupling. They hold for this slab and coverage, and the slab's size wasn't varied for this case.", "These are calculated steps on ideal slabs, and no forecast of whether or where a film grows, even where the methods agree. A rule that we built on such steps called 22 of 50 published cases of selective deposition rightly (44%), where always saying “no selectivity” gets 25."], "doubts": ["Some of these results are doubtful; see the notes after them."], "coverages": {"about": "An energy of adding is the equation's, for each molecule that was added since the row before, and is negative where that is favourable. Heights are those of each molecule's top atom above the clean face's four highest heavy atoms. The hidden share and the widest opening (a circle's diameter) are of the molecules' van der Waals spheres, seen from straight above. The spacing is the mean distance to the nearest molecule's foot. Charges are Bader's, for each molecule's largest fragment. All but the energies are r²SCAN+rVV10's.", "in_order": [{"molecules": 0, "per_nm2": 0.0, "dipole_e_Å": -0.25, "work_function_eV": 2.81}, {"molecules": 1, "per_nm2": 0.6, "energy_of_adding_eV": {"r²SCAN+rVV10": -2.56, "rev-vdW-DF2": -2.19, "optB88-vdW": -2.46, "RPBE": -0.64}, "bonds_to_the_face": {"Si–Ti": {"for_each_molecule": 1.0, "mean_Å": 2.6}, "Cl–Ti": {"for_each_molecule": 2.0, "mean_Å": 2.71}}, "heights_Å": [5.3], "spacing_Å": 13.4, "hidden_share": 0.28, "widest_opening_Å": 9.7, "charge_e": -0.62, "dipole_e_Å": -1.03, "work_function_eV": 3.57}, {"molecules": 2, "per_nm2": 1.1, "bonds_to_the_face": {"Si–Ti": {"for_each_molecule": 1.0, "mean_Å": 2.62}, "Cl–Ti": {"for_each_molecule": 2.0, "mean_Å": 2.66}}, "heights_Å": [5.5, 5.7], "spacing_Å": 6.1, "hidden_share": 0.53, "widest_opening_Å": 5.7, "charge_e": -0.57, "dipole_e_Å": -1.52, "work_function_eV": 4.05}, {"molecules": 3, "per_nm2": 1.7, "is": "the full layer", "bonds_to_the_face": {"Si–Ti": {"for_each_molecule": 1.0, "mean_Å": 2.62}, "Cl–Ti": {"for_each_molecule": 2.0, "mean_Å": 2.66}}, "heights_Å": [5.5, 5.6, 6.3], "spacing_Å": 6.0, "hidden_share": 0.79, "widest_opening_Å": 3.3, "charge_e": -0.54, "dipole_e_Å": -1.77, "work_function_eV": 4.28}, {"molecules": 4, "per_nm2": 2.2, "is": "one more than the full layer", "bonds_to_the_face": {"Si–Ti": {"for_each_molecule": 1.0, "mean_Å": 2.63}, "Cl–Ti": {"for_each_molecule": 2.0, "mean_Å": 2.62}}, "heights_Å": [6.6, 7.5, 7.5, 7.5], "spacing_Å": 5.7, "hidden_share": 0.85, "widest_opening_Å": 2.3, "charge_e": -0.49, "dipole_e_Å": -1.96, "work_function_eV": 4.46}]}, "full_layer": {"criterion": "By our own criterion the layer is full once further molecules would each gain over 0.7 eV less than the first, on average. That is, roughly and within bounds of our own, how much more weakly a molecule could bind and still be taken up and stay at 200 °C.", "molecules": 3, "per_nm2": 1.7, "count_by_each_method_among_the_listed_coverages": {"r²SCAN+rVV10": 3, "rev-vdW-DF2": 3, "optB88-vdW": 3, "RPBE": 3}}, "values": [{"quantity": "the energy of adding the first molecule", "eV": {"r²SCAN+rVV10": -2.56, "rev-vdW-DF2": -2.19, "optB88-vdW": -2.46, "RPBE": -0.64}, "agreement": "The slab's 3 methods with dispersion agree on the sign, and span 0.37 eV, or 14% of r²SCAN+rVV10's value. RPBE, without dispersion, has the same sign as r²SCAN+rVV10."}, {"quantity": "the mean energy of adding a molecule, up to the full layer", "eV": {"r²SCAN+rVV10": -2.4, "rev-vdW-DF2": -2.08, "optB88-vdW": -2.38, "RPBE": -0.35}, "agreement": "The slab's 3 methods with dispersion agree on the sign, and span 0.32 eV, or 13% of r²SCAN+rVV10's value. RPBE, without dispersion, has the same sign as r²SCAN+rVV10."}], "notes": ["On a 3×3 mesh of k-points, r²SCAN+rVV10 moves the first molecule's energy by -0.09 eV (4%).", "On a 3×3 mesh of k-points, r²SCAN+rVV10 moves the full layer's mean energy by -0.07 eV (3%).", "optB88-vdW's values are less sure, since the program warned of the cell with 1 molecule, the cell with 2 molecules, the cell with 3 molecules, the cell with 4 molecules and the layer with a hole (density in vacuum).", "rev-vdW-DF2's values are less sure, since the program warned of the cell with 1 molecule, the cell with 2 molecules, the cell with 3 molecules, the cell with 4 molecules and the layer with a hole (density in vacuum).", "RPBE's values are less sure, since the program warned of the cell with 1 molecule, the cell with 2 molecules, the cell with 3 molecules, the cell with 4 molecules and the layer with a hole (density in vacuum)."], "structure": {"about": "The full layer as r²SCAN+rVV10 relaxed it, in Å, without the hydrogens on carbon. The vacuum lies along +z.", "cell_in_the_plane": [[13.36, 0.0], [0.0, 13.36]], "molecules": ["Si 5.53 3.31 14.84; C 5.49 0.36 17.83; C 5.85 1.11 16.56; C 5.33 2.55 16.55; Cl 4.32 5.15 14.96; Cl 7.57 4.12 14.95; Cl 2.60 1.33 14.80", "Si 10.04 12.25 14.85; C 12.78 13.40 15.94; C 11.68 13.22 16.98; C 10.66 12.13 16.62; Cl 8.19 11.06 14.96; Cl 9.27 14.33 14.91; Cl 11.88 9.20 14.80", "Si 2.92 8.71 14.85; C 0.75 6.51 15.97; C 1.22 7.64 16.88; C 2.66 8.09 16.60; Cl 1.85 10.62 14.94; Cl 5.01 9.39 14.95; Cl 10.76 5.37 14.79"], "atoms_of_the_face_that_they_are_bonded_to": "Ti 2.66 1.33 12.47; Ti 12.03 9.34 12.49; Ti 1.33 10.69 12.32; Ti 9.34 1.34 12.32; Ti 2.67 7.99 12.34; Ti 5.35 9.36 12.32; Ti 8.00 10.69 12.32; Ti 10.71 12.02 12.33; Ti 4.01 5.35 12.32; Ti 5.34 2.64 12.33; Ti 8.01 4.02 12.33; Ti 10.69 5.34 12.50"}, "notes_on_the_results": {"doubts": ["The program warned of the cell with 1 molecule (density in vacuum).", "The program warned of the cell with 2 molecules (density in vacuum).", "The program warned of the cell with 3 molecules (density in vacuum).", "The program warned of the cell with 4 molecules (density in vacuum).", "The program warned of the layer with a hole (density in vacuum)."]}, "run_times": ["search for a layer's packing with the learned potential PET-MAD and D3(BJ), 5 runs (174 to 230 atoms): 405 to 1,254 s each on 32 vCPUs (AMD EPYC).", "r²SCAN+rVV10 relaxation, with the learned potential PET-MAD choosing the steps, 3 runs (160 to 188 atoms): 111 to 431 s each on 16 vCPUs (AMD EPYC, Intel Xeon).", "r²SCAN+rVV10 single point, with a search for lower electronic states, 7 runs (160 to 216 atoms): 1,019 to 2,909 s each on 16 vCPUs (AMD EPYC, Intel Xeon).", "anneals by molecular dynamics, and relaxations with a learned potential, and not DFT, 4 runs (174 to 216 atoms): 144 to 187 s each on one shared H100.", "r²SCAN+rVV10 start of a relaxation, with the learned potential PET-MAD choosing the steps, 20 runs (174 to 216 atoms): 132 to 1,034 s each on 16 vCPUs (AMD EPYC, Intel Xeon).", "r²SCAN+rVV10 relaxation of a molecule in the DFT code, with the learned potential PET-MAD choosing the steps (14 atoms): 49 s on 8 vCPUs (AMD EPYC).", "r²SCAN+rVV10 single point of a molecule in the DFT code, with a search for lower electronic states (14 atoms): 61 s on 8 vCPUs (AMD EPYC).", "search for a layer's weakest molecule with the learned potential PET-MAD and D3(BJ) (202 atoms): 73 s on 16 vCPUs (Intel Xeon).", "rev-vdW-DF2 single point, with a search for lower electronic states, 6 runs (160 to 216 atoms): 342 to 896 s each on 16 vCPUs (AMD EPYC, Intel Xeon).", "optB88-vdW single point, with a search for lower electronic states, 6 runs (160 to 216 atoms): 387 to 1,307 s each on 16 vCPUs (AMD EPYC, Intel Xeon).", "RPBE single point, with a search for lower electronic states, 6 runs (160 to 216 atoms): 356 to 1,187 s each on 16 vCPUs (AMD EPYC, Intel Xeon).", "rev-vdW-DF2 single point of a molecule in the DFT code, with a search for lower electronic states (14 atoms): 22 s on 8 vCPUs (AMD EPYC).", "optB88-vdW single point of a molecule in the DFT code, with a search for lower electronic states (14 atoms): 67 s on 8 vCPUs (Intel Xeon).", "RPBE single point of a molecule in the DFT code, with a search for lower electronic states (14 atoms): 12 s on 8 vCPUs (AMD EPYC).", "r²SCAN+rVV10 single point, with a search for lower electronic states, 3 runs (160 to 202 atoms): 1,040 to 1,422 s each on 32 vCPUs (AMD EPYC, Intel Xeon)."]}